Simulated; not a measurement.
{"formula": "C3H3F3NNaO3S", "space_group": "Pnma", "property": "one free layer's structure and bands, and the energy to peel it off the crystal", "method": {"name": "r²SCAN+rVV10, with HSE06 for the gap that is marked so", "program": "dft", "known_error": "In our tests its exfoliation energies lay within the wide scatter of measurements for three crystals and 35% under the one measurement for a fourth, the gaps of 11 monolayers were on average a fifth narrower than tunnelling spectra give on a substrate (which itself narrows them), and the ionisation energies of three dichalcogenides were within 0.15 eV of the usual values on a substrate, so that with the narrow gaps their affinities came out 0.4 to 0.6 eV too large, while wide-gap BN's ionisation energy was 1.5 eV too small. Those tests were all without HSE06."}, "notes": ["X lies along the layer's a, and Y along its b.", "The layer's values leave out spin–orbit coupling.", "The shortest contact between the crystal's layers is H–F.", "The layer was relaxed with about 14 Å of vacuum between its images, keeping its symmetry, and wasn't tested for distortions or unstable vibrations. Its cell is converged to about 0.3% by its stress, with any steps made between relaxations in fixed cells.", "The space group and the ground state are the bulk crystal's, as are the sizes of the errors in the later notes, though their warnings about the method hold for the layer too.", "The remaining notes are on the crystal's structure and ground state.", "The gap in r²SCAN+rVV10 is typically 20 to 30% too narrow, by our tests."], "caution": "Some of these results are doubtful; see the notes after them.", "values": {"exfoliation_energy_meV_per_Å2": 9.3, "exfoliation_energy_meV_per_atom": 11, "layer_band_gap_eV": 6.32, "layer_gap_is_direct": false, "layer_least_direct_gap_eV": 6.54, "layer_valence_top_at": "X", "layer_conduction_bottom_at": "Γ", "layer_band_gap_hse06_eV": 7.03, "layer_ionisation_energy_eV": 6.66, "layer_electron_affinity_eV": 0.34, "layer_magnetic_order": "none", "layer_thickness_between_outermost_nuclei_Å": 8.64, "layer_strain_when_freed_percent": 0.0, "layer_spacing_in_the_crystal_Å": 9.93, "shortest_contact_between_layers_Å": 2.38}, "structure": {"free_layer": {"layer_group_in_its_standard_setting": "p2_1/m11", "cell": {"a": 4.81, "b": 7.503, "gamma": 90.0}, "columns": ["element", "x", "y", "height_Å"], "atoms": [["Na", 0.0, 0.0, 0.0], ["Na", 0.0, 0.5, 0.0], ["C", 0.4311, 0.25, -3.335], ["C", 0.6288, 0.75, -3.332], ["C", 0.6432, 0.25, -2.316], ["C", 0.3568, 0.75, 2.316], ["C", 0.3712, 0.25, 3.332], ["C", 0.5689, 0.75, 3.335], ["O", 0.3362, 0.5865, -1.53], ["O", 0.3362, 0.9135, -1.53], ["O", 0.7477, 0.75, -0.796], ["O", 0.2523, 0.25, 0.796], ["O", 0.6638, 0.0865, 1.53], ["O", 0.6638, 0.4135, 1.53], ["N", 0.8143, 0.25, -1.509], ["N", 0.1857, 0.75, 1.509], ["H", 0.5275, 0.25, -4.322], ["H", 0.3029, 0.1314, -3.212], ["H", 0.3029, 0.3686, -3.212], ["H", 0.6971, 0.6314, 3.212], ["H", 0.6971, 0.8686, 3.212], ["H", 0.4725, 0.75, 4.322], ["S", 0.4957, 0.75, -1.6], ["S", 0.5043, 0.25, 1.6], ["F", 0.4181, 0.75, -4.207], ["F", 0.7849, 0.6056, -3.564], ["F", 0.7849, 0.8944, -3.564], ["F", 0.2151, 0.1056, 3.564], ["F", 0.2151, 0.3944, 3.564], ["F", 0.5819, 0.25, 4.207]], "relaxed_in": "r²SCAN+rVV10"}, "bulk_crystal": {"cell": {"a": 19.853, "b": 7.503, "c": 4.81}, "sites": [["Na", "4a", 0, 0, 0], ["C", "4c", 0.1157, 0.25, 0.3592], ["C", "4c", 0.1674, 0.25, 0.5695], ["C", "4c", 0.3328, 0.25, 0.8653], ["O", "4c", 0.4606, 0.25, 0.7554], ["O", "8d", 0.0776, 0.5866, 0.6653], ["N", "4c", 0.0749, 0.25, 0.1881], ["H", "4c", 0.2166, 0.25, 0.4703], ["H", "8d", 0.1617, 0.1314, 0.6983], ["S", "4c", 0.4195, 0.25, 0.0056], ["F", "4c", 0.2873, 0.25, 0.0716], ["F", "8d", 0.1781, 0.6055, 0.2084]], "relaxed_in": "r²SCAN+rVV10", "starting_structure": "a measured one from the Crystallography Open Database"}}, "ground_state": {"method": "r²SCAN+rVV10", "program": "dft", "energy_above_hull_meV_per_atom": 282, "magnetic_order": "none"}, "notes_on_the_results": {"notes": ["Where the edges lie is less sure than the gap, since other valleys may come close.", "In HSE06, by the DFT code, at the same positions and without spin–orbit coupling, the layer's gap is 7.03 eV, indirect by 0.30 eV. The crystal's gap in HSE06 is 7.76 eV.", "The lowest empty level lies so near the vacuum's that it may be a diffuse state, which spreads out from the layer's faces. Its depth, and so the gap and the affinity, can depend much on the functional."]}, "run_times": {"this_property": ["r²SCAN+rVV10 single point, 10 runs: from 8 s (30 atoms, 15 k-points, cell with vacuum) to 23 s (60 atoms, 30 k-points) on 16 vCPUs (AMD EPYC), summing to 2.9 min.", "r²SCAN+rVV10 relaxation in a fixed cell, 5 runs: from 14 s (30 atoms, 15 k-points, cell with vacuum, 7 steps) to 84 s (60 atoms, 30 k-points, 11 steps) on 16 vCPUs (AMD EPYC), summing to 3.3 min.", "r²SCAN+rVV10 single point with band energies, 2 runs (30 atoms, 15 k-points, cell with vacuum): 18 s (bands at 33 k-points) and 21 s (bands at 55 k-points) on 16 vCPUs (AMD EPYC).", "HSE06 single point with band energies, 2 runs (12 k-points): 31 s (30 atoms, bands at 3 k-points, cell with vacuum) and 31 s (60 atoms, bands at 4 k-points) on 32 vCPUs.", "Together these used 2.4 vCPU-hours."]}}